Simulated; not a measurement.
{"formula": "CaNi4O8", "space_group": "R-3m", "property": "vacancy", "of": {"defect": "Ni vacancy", "charge": 0}, "method": {"name": "r²SCAN+U (U = 2.4 eV on Ni) supercell, relaxed in a fixed cell", "program": "dft"}, "notes": ["Only the neutral defect was calculated, though in a crystal with a gap a charged one may cost less.", "An element's sites are numbered in the order in which the structure lists them.", "The remaining notes are on the crystal's structure and ground state.", "In our tests on oxides of divalent Mn or Ni, the gap in r²SCAN with a U was mostly too narrow, by up to 1.8 eV.", "r²SCAN+U can choose the wrong magnetic order, or give one to a crystal that really has none."], "structure": {"cell": {"a": 5.662, "c": 16.746}, "sites": [["Ca", "3a", 0, 0, 0], ["Ni", "3b", 0, 0, 0.5], ["Ni", "9d", 0.5, 0, 0.5], ["O", "6c", 0, 0, 0.2233], ["O", "18h", 0.1557, 0.8443, 0.1073]], "relaxed_in": "r²SCAN+U (U = 2.4 eV on Ni)", "starting_structure": "a calculated one from the Materials Project"}, "values": {"formation_energy_with_its_atom_put_in_its_element_eV": null, "element_as": null, "change_of_net_moment_muB": null}, "ground_state": {"method": "r²SCAN+U", "program": "dft", "energy_above_hull_meV_per_atom": 24, "magnetic_order": "antiferromagnetic"}, "notes_on_the_results": {"notes": ["Its energy isn't settled. With the atom put back, the supercell doesn't return to the crystal's state, but stays 0.24 eV above it. In a supercell of 78 atoms that repeats every 10.3 Å, the calculation gave 5.29 eV for the vacancy on Ni2, against Ni's fitted energy. Relaxed again without the vacancy, the supercell stays 0.24 eV above the undistorted crystal, so the vacancy is set against the undistorted one, with only 0.05 eV taken off for that. The cell's net moment changed by 2.00 μB. A lone vacancy's energy in this crystal may be very different, so nothing here counts as a value. A learned potential (PET-OMat) gave DFT its first guess. Two further starting structures for DFT, on one of the sites, had a new bond between two of the vacancy's anions. Those gave no clearly lower form."]}, "run_times": {"this_property": ["The learned potential PET-OMat, relaxations of a supercell with a vacancy (77 atoms, 3 defect positions): 85 s on 16 vCPUs (AMD EPYC).", "r²SCAN+U relaxation in a fixed cell, 23 runs (12 k-points, spin-polarised): from 2.2 min (77 atoms, 7 steps) to 12 min (77 atoms, 18 steps) on 16 vCPUs, summing to 2.4 h.", "r²SCAN+U single point, 7 runs (spin-polarised): from 21 s (26 atoms, 36 k-points) to 6.4 min (77 atoms, 48 k-points) on 16 vCPUs (AMD EPYC), summing to 24 min.", "Together these used 45 vCPU-hours.", "Its runs, timed or not, include those on the perfect crystal, but not any shared ones behind its element's energy."]}}